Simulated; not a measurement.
{"formula": "Cu2HfTe2S", "space_group": "C2/m", "property": "point defect", "of": {"defect": "F on Te's site", "site": ["Te", "4i", 0.0689, 0, 0.7899]}, "method": {"name": "HSE06 supercell at one k-point, with the atoms held where r²SCAN left them after a search in PBEsol, and corrected for its size", "program": "VASP 6.6.1, with our DFT code for the band gap and the permittivities, and pydefect 0.10.1 for the correction", "known_error": "Twenty donors' levels were 0.13 eV from measured ones on average, but the eight deeper than 0.1 eV were 0.3 off and the worst 1.2; those tests had no host whose gap r²SCAN closes."}, "notes": ["A shallow level's depth isn't the hybrid's own, since the model takes its mass and permittivity from the study in r²SCAN.", "The remaining notes are on the crystal's structure and ground state.", "r²SCAN puts Cu's and Ag's filled d levels too high, so such a compound's gap is typically 0.6 to 1.1 eV too narrow, and can close."], "caution": "Some of these results are doubtful; see the notes after them.", "structure": {"cell": {"a": 20.422, "b": 3.977, "c": 7.238, "beta": 103.85}, "sites": [["Cu", "4i", 0.0536, 0, 0.1445], ["Cu", "4i", 0.2872, 0, 0.5806], ["Hf", "4i", 0.3565, 0, 0.9692], ["Te", "4i", 0.0689, 0, 0.7899], ["Te", "4i", 0.2511, 0, 0.2164], ["S", "4i", 0.403, 0, 0.6972]], "relaxed_in": "r²SCAN", "starting_structure": "a calculated one from the Open Quantum Materials Database"}, "values": {"host_band_gap_eV": 0.4, "stable_charges": [1, 0], "transition_levels": [{"charges": "+1/0", "above_valence_band_eV": 0.38, "below_conduction_band_eV": 0.03, "kind": "shallow donor"}]}, "ground_state": {"method": "r²SCAN", "program": "our DFT code", "energy_above_hull_meV_per_atom": 53, "magnetic_order": "none"}, "notes_on_the_results": {"notes": ["Charges from +1 to −3 were calculated, in a supercell of 48 atoms whose images lie 10.8 Å apart. There, at one mean-value k-point, away from Γ, VASP relaxed 19 defect structures with PBEsol, and then, with r²SCAN, the best at each charge that the defect held. A relaxation stops, often at its first step in the second functional, once it is predicted to gain under 4 meV more in the first or 8 meV in the second, and that gain is counted. One that runs out of steps may have up to 50 meV left. The size correction (after Kumagai and Oba) uses a static permittivity of 10 to 26 by axis, from our DFT code's perturbation theory with r²SCAN. That functional gives this crystal a direct gap of only 0.38 eV, so the permittivity is a rough one, from a coarse k-mesh that avoids the points of high symmetry. Of two sites it is on the one that is lowest at a charge of +1, by 0.91 eV in PBEsol. Its other charges were started only there, and on another site its levels may differ.", "VASP then ran HSE06 on two of the defect's structures and on the perfect cell, with the atoms held. Those are the states that were stable in r²SCAN or might become so, and the hybrid hasn't tested any other charge. The valence-band top is the perfect cell's highest level, moved by r²SCAN's step from its k-point to the true top, and the gap of 0.4 eV is HSE06's by our DFT code. Spin–orbit coupling is left out, and may narrow that gap by up to a few tenths of an eV.", "As the Fermi level rises through the gap, the defect's charge goes from +1 to 0. (+1/0) is shallow: no deeper state of its electron was found, and a hydrogen-like model with a calculated band mass of 0.41 free-electron masses binds it by roughly 0.027 eV. No negative state was found to be stable in the gap.", "Counting from the valence-band top, the study from r²SCAN's energies, in the same gap, has (+1/0) shallow, about 0.027 eV from the conduction-band bottom by a hydrogen-like model.", "At a charge of +1, it has 2 Hf at 2.12 Å, where Te had 2 Cu at 2.66 Å and 2 Hf at 2.84 Å (of which 2 Cu are now 3.05 to 3.66 Å away), and lies 1.1 Å off the site, and one Cu atom has moved 0.9 Å away from the defect's site.", "In HSE06 some of the charge is in a band at a charge of 0, so that state is left out.", "These further numbers aren't settled. A state at a charge of 0 isn't counted, since some of the charge is in a band. If it is counted, then by HSE06's own states, at +1 and 0, (+1/0) lies 0.46 eV inside the conduction band. The energy of so spread an electron depends on the cell. At its one k-point, the perfect crystal's lowest empty level lies 0.77 eV above the conduction-band bottom, and the electron gains up to 0.11 eV by exchange with itself.", "With so narrow a gap in r²SCAN the bands are far from parabolic, so the band mass is rough, and so is a shallow level's depth. Only the nearest neighbours are listed, so longer bonds may be left out."]}, "run_times": {"this_property": ["Our DFT code, r²SCAN single point, 2 runs (12 atoms): 11 s (36 k-points) and 32 s (150 k-points) on 4 vCPUs (Intel Xeon).", "Our DFT code, r²SCAN single point with band energies, 2 runs (12 atoms, 96 k-points): 9 s (bands at 31 k-points) and 17 s (bands at 138 k-points) on 16 vCPUs (Intel Xeon).", "Our DFT code, r²SCAN single point with band energies, 4 runs (12 atoms): from 24 s (96 k-points, bands at 13 k-points) to 30 s (96 k-points, bands at 26 k-points) on 4 vCPUs (Intel Xeon), summing to 1.8 min.", "Our DFT code, HSE06 single point with band energies, 3 runs (12 atoms, 80 k-points): from 5.5 min (bands at 2 k-points) to 8.9 min (bands at 10 k-points) on 16 vCPUs (Intel Xeon), summing to 21 min.", "Our DFT code, HSE06 single point (12 atoms, 80 k-points): 3.6 min on 16 vCPUs (Intel Xeon).", "Our DFT code, r²SCAN DFPT permittivity and Born charges with their ground state (12 atoms, 36 k-points): 6.4 min on 16 vCPUs (Intel Xeon).", "Our DFT code, r²SCAN DFPT Γ-point phonons with their ground state (12 atoms, 36 k-points): 25 min on 16 vCPUs (Intel Xeon).", "pydefect, finite-size charge corrections, 21 runs: 1 to 4 s each on 4 vCPUs (AMD EPYC), summing to 52 s.", "Its runs, timed or not, include those on the perfect crystal, and the semilocal search for the defect's structures."]}}